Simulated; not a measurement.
{"formula": "La2O2Se", "space_group": "P-3m1", "property": "point defect", "of": {"defect": "F on Se's site"}, "method": {"name": "DD-RSH-CAM supercell at one k-point, with the atoms held where r²SCAN left them after a search in PBEsol, and corrected for its size", "program": "VASP 6.6.1, with our DFT code for the band gap and the permittivities, and pydefect 0.10.1 for the correction", "known_error": "Seventeen donors' levels were 0.19 eV from measured ones on average, but the six deeper than 0.1 eV were 0.4 off and the worst 1.7."}, "notes": ["Charges from +1 to −1 were calculated, in a supercell of 50 atoms whose images lie 10.1 Å apart. There, at one mean-value k-point, away from Γ, VASP relaxed twelve defect structures with PBEsol, and then, with r²SCAN, the best at each charge that the defect held. A relaxation stops, often at its first step in the second functional, once it is predicted to gain under 4 meV more in the first or 8 meV in the second, and that gain is counted. One that runs out of steps may have up to 50 meV left. The size correction (after Kumagai and Oba) uses a static permittivity of 15.7 to 16.2 by axis.", "The remaining notes are on the crystal's structure and ground state.", "The gap in r²SCAN is typically 20 to 30% too narrow, by our tests."], "caution": "Some of these results are doubtful; see the notes after them.", "values": {"stable_charges": null, "transition_levels": null}, "structure": {"cell": {"a": 4.093, "c": 7.172}, "sites": [["La", "2d", "1/3", "2/3", 0.2885], ["O", "2d", "1/3", "2/3", 0.6236], ["Se", "1a", 0, 0, 0]], "relaxed_in": "r²SCAN", "starting_structure": "a measured one from the Crystallography Open Database"}, "ground_state": {"method": "r²SCAN", "program": "our DFT code", "energy_above_hull_meV_per_atom": 0, "magnetic_order": "none"}, "notes_on_the_results": {"notes": ["VASP then ran DD-RSH-CAM on three of the defect's structures and on the perfect cell, with the atoms held. Those are the states that were stable in r²SCAN or might become so, and the hybrid hasn't tested any other charge. The valence-band top is the perfect cell's highest level, moved by r²SCAN's step from its k-point to the true top, and the gap of 3.9 eV is DD-RSH-CAM's by our DFT code. DD-RSH-CAM's share of exact exchange falls from 100% at short range to 19% at long range, which is the inverse of the crystal's electronic permittivity, and is half way between at 0.4 Å.", "Its levels in DD-RSH-CAM aren't settled, since at a charge of −1 a carrier has a wide orbital, which in so small a cell gains up to 0.3 eV too much by exchange with itself.", "Counting from the valence-band top, the study from r²SCAN's energies, in HSE06's gap of 3.4 eV, has (+1/0) not settled.", "These further numbers aren't settled. By DD-RSH-CAM's own states, at +1, 0 and −1, (+1/0) lies 0.51 eV below the conduction-band bottom, and (0/−1) lies 0.10 eV below the conduction-band bottom. The energy of an electron in a wide orbital depends on the cell. At its one k-point, the perfect crystal's lowest empty level lies 0.45 eV above the conduction-band bottom, and the electron gains up to 0.34 eV by exchange with itself."]}, "run_times": {"this_property": ["Our DFT code, r²SCAN DFPT permittivity and Born charges with their ground state (5 atoms, 196 k-points, further k-points of its own for the field's response): 9 s on 4 vCPUs (Intel Xeon 6975P-C).", "Our DFT code, RPA@r²SCAN dielectric matrix at one q-point with its ground state (5 atoms, 9 k-points, 934 empty bands, 150 eV screening cutoff): 7 s on 16 vCPUs (AMD EPYC).", "Our DFT code, DD-RSH-CAM single point (5 atoms, 144 k-points): 15 s on 16 vCPUs (AMD EPYC).", "Our DFT code, r²SCAN single point (5 atoms, 144 k-points): 4 s on 4 vCPUs (Intel Xeon 6975P-C).", "Our DFT code, HSE06 single point (5 atoms, 144 k-points): 18 s on 16 vCPUs (AMD EPYC).", "Our DFT code, r²SCAN single point with band energies (5 atoms, 196 k-points, bands at 4 k-points): 6 s on 4 vCPUs (Intel Xeon Platinum 8375C).", "Our DFT code, r²SCAN DFPT Γ-point phonons, permittivity and Born charges with their ground state (5 atoms, 196 k-points, further k-points of its own for the field's response): 12 s on 16 vCPUs (AMD EPYC).", "pydefect, finite-size charge corrections, 18 runs: 2 to 4 s each on 4 vCPUs, summing to 43 s.", "Its runs, timed or not, include those on the perfect crystal, and the semilocal search for the defect's structures."]}}